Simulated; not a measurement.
{"formula": "NaNdP4O12", "space_group": "P2_1/c", "property": "electric field gradients and quadrupole couplings", "method": {"name": "r²SCAN", "program": "our DFT code", "known_error": "In our tests on 74 crystals, 83 quadrupole couplings of various elements lay typically 10% from the measured ones, and within 25% four times in five, though small ones can be far off."}, "notes": ["The gradients are for atoms at rest. Vzz is the tensor's principal value of largest size. A coupling is the size of eQVzz/h, for the isotope's tabulated quadrupole moment Q (Stone, IAEA, INDC(NDS)-0833, 2021). A site's number counts its element's sites in the structure's order.", "Any hyperfine field from the 4f moments of Nd is left out.", "The remaining notes are on the crystal's structure and ground state.", "Nd is calculated as trivalent, with its 4f electrons held in the core, so their moment and levels are left out. Its PAW file is pslibrary's, regenerated with an added f projector that was set by agreement with VASP.", "The gap in r²SCAN is usually too narrow, but the 4f levels that are left out, above all Pr's and Tb's, can really lie inside a wide gap, and make the real one narrower still."], "structure": {"cell": {"a": 7.22, "b": 13.135, "c": 12.243, "beta": 125.62}, "sites": [["Na", "4e", 0.0645, 0.2215, 0.0652], ["Nd", "4e", 0.4619, 0.2176, 0.9763], ["P", "4e", 0.006, 0.6005, 0.2579], ["P", "4e", 0.1167, 0.6147, 0.7351], ["P", "4e", 0.3393, 0.6283, 0.1944], ["P", "4e", 0.4249, 0.0895, 0.6966], ["O", "4e", 0.0755, 0.5137, 0.7888], ["O", "4e", 0.0891, 0.1455, 0.8988], ["O", "4e", 0.0955, 0.6238, 0.1687], ["O", "4e", 0.19, 0.6071, 0.4051], ["O", "4e", 0.2001, 0.1651, 0.2928], ["O", "4e", 0.2144, 0.6895, 0.8466], ["O", "4e", 0.3033, 0.5801, 0.7116], ["O", "4e", 0.3182, 0.7108, 0.1041], ["O", "4e", 0.3406, 0.1609, 0.5821], ["O", "4e", 0.348, 0.5224, 0.1328], ["O", "4e", 0.3554, 0.1091, 0.7879], ["O", "4e", 0.4769, 0.1331, 0.159]], "relaxed_in": "r²SCAN", "starting_structure": "a measured one from the Crystallography Open Database"}, "values": {"sites": {"Na": {"Vzz_1e21_V_per_m2": 0.65, "asymmetry": 0.55, "Vzz_axis": "at 55° to its shortest bond (to O)", "isotope": "23Na", "quadrupole_coupling_size_MHz": 1.64, "highest_NQR_line_MHz": 0.862}, "Nd": {"Vzz_1e21_V_per_m2": null}, "P1": {"Vzz_1e21_V_per_m2": -6.7, "asymmetry": 0.54}, "P2": {"Vzz_1e21_V_per_m2": -6.99, "asymmetry": 0.71}, "P3": {"Vzz_1e21_V_per_m2": -7.34, "asymmetry": 0.62}, "P4": {"Vzz_1e21_V_per_m2": -6.92, "asymmetry": 0.61}, "O1": {"Vzz_1e21_V_per_m2": 14.1, "asymmetry": 0.34, "isotope": "17O", "quadrupole_coupling_size_MHz": 8.71, "highest_NQR_line_MHz": 2.55}, "O2": {"Vzz_1e21_V_per_m2": 8.48, "asymmetry": 0.17, "isotope": "17O", "quadrupole_coupling_size_MHz": 5.25, "highest_NQR_line_MHz": 1.57}, "O3": {"Vzz_1e21_V_per_m2": 13.8, "asymmetry": 0.31, "isotope": "17O", "quadrupole_coupling_size_MHz": 8.53, "highest_NQR_line_MHz": 2.51}, "O4": {"Vzz_1e21_V_per_m2": 8.42, "asymmetry": 0.25, "isotope": "17O", "quadrupole_coupling_size_MHz": 5.21, "highest_NQR_line_MHz": 1.55}, "O5": {"Vzz_1e21_V_per_m2": 8.68, "asymmetry": 0.17, "isotope": "17O", "quadrupole_coupling_size_MHz": 5.37, "highest_NQR_line_MHz": 1.6}, "O6": {"Vzz_1e21_V_per_m2": 8.41, "asymmetry": 0.15, "isotope": "17O", "quadrupole_coupling_size_MHz": 5.2, "highest_NQR_line_MHz": 1.55}, "O7": {"Vzz_1e21_V_per_m2": 13.4, "asymmetry": 0.37, "isotope": "17O", "quadrupole_coupling_size_MHz": 8.31, "highest_NQR_line_MHz": 2.43}, "O8": {"Vzz_1e21_V_per_m2": 8.68, "asymmetry": 0.17, "isotope": "17O", "quadrupole_coupling_size_MHz": 5.37, "highest_NQR_line_MHz": 1.6}, "O9": {"Vzz_1e21_V_per_m2": 8.8, "asymmetry": 0.16, "isotope": "17O", "quadrupole_coupling_size_MHz": 5.45, "highest_NQR_line_MHz": 1.63}, "O10": {"Vzz_1e21_V_per_m2": 13.5, "asymmetry": 0.36, "isotope": "17O", "quadrupole_coupling_size_MHz": 8.36, "highest_NQR_line_MHz": 2.45}, "O11": {"Vzz_1e21_V_per_m2": 8.43, "asymmetry": 0.05, "isotope": "17O", "quadrupole_coupling_size_MHz": 5.22, "highest_NQR_line_MHz": 1.56}, "O12": {"Vzz_1e21_V_per_m2": 8.05, "asymmetry": 0.22, "isotope": "17O", "quadrupole_coupling_size_MHz": 4.98, "highest_NQR_line_MHz": 1.48}}}, "ground_state": {"method": "r²SCAN", "program": "our DFT code", "energy_above_hull_meV_per_atom": 0, "magnetic_order_without_4f_moments": "none"}, "notes_on_the_results": {"notes": ["In 10²¹ V/m², Vzz comes out as +9.99 (asymmetry 0.69) at Nd. That isn't given as a value, since the 4f electrons are frozen as a round shell, which leaves out their own gradient."]}, "run_times": {"this_property": ["Our DFT code, r²SCAN single point with electric field gradients (72 atoms, 40 k-points): 66 s on 16 vCPUs (AMD EPYC)."]}}